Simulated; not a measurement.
{"conductor": "IrAl (CsCl type)", "space_group": "Pm-3m (221)", "shape": "a free-standing wire along [110]", "atoms_in_the_bare_cut's_repeat": "Al18Ir18", "nominal_diameter_nm_at_r²SCAN's_lattice": 1.21, "series": ["The wires of IrAl (CsCl type) along [110]", "Conductors' bare wires of about 1.25 nm in diameter"], "about": "The ballistic conductance counts the channels that are open along the current, with the atoms at rest. It's the most that this perfect periodic structure could pass, with ideal contacts, and isn't a resistivity: a real line conducts far less once it's longer than a mean free path, and roughness can scatter its surface's states most.", "method": "Plane-wave PAW DFT in VASP, in r²SCAN, PBEsol, RPBE and PBEsol+SOC, at 450 eV, with the datasets Al and Ir, about 11 Å of vacuum and no dipole correction. The structure is r²SCAN's, and in PBEsol and RPBE it's scaled evenly to that method's own bulk volume, without being relaxed again. PBEsol+SOC adds spin–orbit coupling to PBEsol's converged potential, without further self-consistency. The self-consistent run, which gives the work function, has a Gaussian smearing of 0.06 eV, and k-points that span 60 Å or more. In its fixed potential we took the bands and their slopes at 45 k-points in r²SCAN, on a mesh that is 3 times as fine near the Fermi level. Our own script then continued each level linearly across its cell of that mesh, found the chemical potential at 300 K, and averaged the number of open channels over the electrons' energies. The bulk's values are calculated likewise, along the same direction. The nominal diameter and cross-section are those of a cylinder that holds the conductor's atoms at the bulk's mean volume for an atom. The excess energy is at 0 K, over as much of the bulk crystal as its atoms make. 1 fΩ m² is 10⁻¹⁵ Ω m², and one quantum is 77.5 µS.", "structure_found_by": "Of the round cuts of about this diameter through the crystal, we took the one that breaks the fewest bonds for its girth and keeps near the formula, by a count of bonds and not by DFT. It keeps r²SCAN's bulk lattice along its axis, in the shortest repeat. PBEsol relaxed all its atoms, both as cut and from a shaken start with no symmetry. The shaken one ended no lower, to within 10 meV, so r²SCAN then relaxed the other. Longer repeats and other packings weren't searched, so it needn't be the lowest form, and a real wire might reconstruct or break up. r²SCAN's relaxation has 0.1 eV of smearing, and k-points that span 40 Å or more. With those it also tried a start with parallel moments and one with mixed signs. The cell is 0.070 eV lower with moments, so it was relaxed again with them, and the other methods start from those. Each method's final run also started from larger moments, whose state is taken, with no further relaxation, if it's over 3 meV lower. Another magnetic order may be lower still.", "tests": "Our sums gave free electrons' exact conductance within 1% in one, two and three dimensions, but they can miscount at a node or a small gap, usually upwards, unless the mesh there is very fine. Several metals' bulk conductances are within about 1% of those that a second code, our DFT code, gave by another method, and CoSi's and CuAl2's within 3%. A finer mesh moved most tested bulks' by at most about 1%. In six wires, of Cu, Ru, Mo, NiAl, CoSi and NbAs, a cutoff of 600 eV, 5 Å more vacuum or denser k-points in the self-consistent run moved r²SCAN's conductance by at most 1.3%, its excess energy by 0.2% and its work function by 0.09 eV (2%). Two other settings matter more. ", "lab_check": "The conductance hasn't been checked against measurements. The work functions missed our check, on 24 clean faces of ten elements, in films of 1.5 nm or more, against Derry, Kern and Worth's recommended values (as arXiv:1902.07811 quotes them). On average r²SCAN's were 0.28 eV (5.9%) off, PBEsol's 0.20 eV (4.2%) and RPBE's 0.41 eV (8.7%), mostly too low, where our mark was 5%. Their changes between faces were 38 to 43% off, against a mark of 35%, though about 89% had the right sign.", "doubts": ["Some of these results are doubtful; see the notes after them."], "results": {"r²SCAN": {"ballistic_conductance_along": {"[110]": {"in_quanta_of_2e2_over_h": 8.19, "per_area_of_the_cross_section_per_fOhm_m2": 0.556, "the_bulk's_per_fOhm_m2": 0.306, "over_the_bulk's": 1.82, "quanta_with_the_chemical_potential_shifted_by_eV": {"-0.2": 8.24, "-0.1": 8.95, "+0.1": 7.73, "+0.2": 8.17}, "percent_in_the_up_spin": 43, "conductivity_over_the_bulk's_if_all_states_had_one_lifetime": 1.05}}, "density_of_states_at_the_chemical_potential_per_eV_and_atom_of_the_conductor": 0.446, "the_bulk's_density_of_states": 0.181, "work_function_eV": 4.54, "excess_energy_eV_per_atom": 0.777, "excess_energy_per_nominal_surface_J_m2": 2.8, "moments_in_the_atoms'_spheres_muB": {"least": -0.01, "most": 0.45, "sum": 3.16}}, "PBEsol": {"lengths_scaled_by": 0.9989, "ballistic_conductance_along": {"[110]": {"in_quanta_of_2e2_over_h": 11.1, "per_area_of_the_cross_section_per_fOhm_m2": 0.755, "the_bulk's_per_fOhm_m2": 0.321, "over_the_bulk's": 2.35, "quanta_with_the_chemical_potential_shifted_by_eV": {"-0.2": 8.65, "-0.1": 10.1, "+0.1": 9.19, "+0.2": 6.99}, "conductivity_over_the_bulk's_if_all_states_had_one_lifetime": 0.943}}, "density_of_states_at_the_chemical_potential_per_eV_and_atom_of_the_conductor": 0.827, "the_bulk's_density_of_states": 0.194, "work_function_eV": 4.64, "excess_energy_eV_per_atom": 0.794, "excess_energy_per_nominal_surface_J_m2": 2.86, "moments_in_the_atoms'_spheres_muB": "none"}, "RPBE": {"lengths_scaled_by": 1.0122, "ballistic_conductance_along": {"[110]": {"in_quanta_of_2e2_over_h": 10.5, "per_area_of_the_cross_section_per_fOhm_m2": 0.696, "the_bulk's_per_fOhm_m2": 0.321, "over_the_bulk's": 2.17, "quanta_with_the_chemical_potential_shifted_by_eV": {"-0.2": 8.83, "-0.1": 10.1, "+0.1": 8.3, "+0.2": 6.8}, "percent_in_the_up_spin": 49, "conductivity_over_the_bulk's_if_all_states_had_one_lifetime": 0.865}}, "density_of_states_at_the_chemical_potential_per_eV_and_atom_of_the_conductor": 0.899, "the_bulk's_density_of_states": 0.21, "work_function_eV": 4.45, "excess_energy_eV_per_atom": 0.663, "excess_energy_per_nominal_surface_J_m2": 2.33, "moments_in_the_atoms'_spheres_muB": {"least": 0.0, "most": 0.21, "sum": 0.83}}, "PBEsol+SOC": {"lengths_scaled_by": 0.9989, "ballistic_conductance_along": {"[110]": {"in_quanta_of_2e2_over_h": 6.51, "per_area_of_the_cross_section_per_fOhm_m2": 0.443, "the_bulk's_per_fOhm_m2": 0.307, "over_the_bulk's": 1.45, "quanta_with_the_chemical_potential_shifted_by_eV": {"-0.2": 7.92, "-0.1": 7.48, "+0.1": 6.49, "+0.2": 5.97}, "conductivity_over_the_bulk's_if_all_states_had_one_lifetime": 0.498}}, "density_of_states_at_the_chemical_potential_per_eV_and_atom_of_the_conductor": 0.761, "the_bulk's_density_of_states": 0.198}}, "agreement_on_the_conductance_per_area": {"[110]": {"range_across_methods_as_percent_of_their_mean": 51, "it_is": "above the bulk's in every method"}}, "inside_the_wire": {"about": "In r²SCAN. The shares of the conductance along [110] weigh each state by its projections on the atoms' spheres, which favour d orbitals.", "a_bond_joins_atoms_of_the_ideal_cut_within_A": 3.11, "percent_of_the_bulk's_bonds_lost": 22, "mean_change_in_a_bond's_length_percent": -1.2, "widest_distance_across_between_nuclei_A": 10.9, "percent_of_atoms_that_lost_a_bond": 67, "percent_of_the_conductance_on_those": 80}, "structure_in_r²SCAN": {"repeat_A": [[4.2342, 0.0, 0.0]], "currents'_directions": {"[110]": [1.0, 0.0, 0.0]}, "atoms_A": [["Ir", 0.0, 5.575, 8.883], ["Al", 2.117, 5.575, 10.356], ["Al", 2.117, 5.575, 7.405], ["Ir", 2.117, 7.654, 8.911], ["Ir", 2.117, 3.496, 8.911], ["Al", 0.0, 7.684, 10.388], ["Al", 0.0, 3.466, 10.388], ["Al", 0.0, 7.701, 7.469], ["Al", 0.0, 3.449, 7.469], ["Ir", 0.0, 5.575, 11.816], ["Ir", 0.0, 5.575, 5.885], ["Ir", 2.117, 7.624, 11.8], ["Ir", 2.117, 3.526, 11.8], ["Ir", 2.117, 7.666, 5.904], ["Ir", 2.117, 3.484, 5.904], ["Ir", 0.0, 9.729, 8.987], ["Ir", 0.0, 1.421, 8.987], ["Al", 2.117, 5.575, 13.341], ["Al", 2.117, 9.959, 10.381], ["Al", 2.117, 1.191, 10.381], ["Al", 2.117, 9.925, 7.485], ["Al", 2.117, 1.225, 7.485], ["Al", 2.117, 5.575, 4.593], ["Al", 0.0, 7.753, 13.41], ["Al", 0.0, 3.397, 13.41], ["Ir", 0.0, 9.688, 11.854], ["Ir", 0.0, 1.462, 11.854], ["Al", 0.0, 7.851, 4.649], ["Al", 0.0, 3.299, 4.649], ["Ir", 0.0, 9.714, 6.18], ["Ir", 0.0, 1.436, 6.18], ["Ir", 0.0, 5.575, 14.67], ["Al", 2.117, 9.697, 13.253], ["Al", 2.117, 1.453, 13.253], ["Ir", 2.117, 7.629, 14.665], ["Ir", 2.117, 3.521, 14.665]], "their_moments_muB": [0.06, 0.0, 0.0, 0.1, 0.1, 0.0, 0.0, 0.0, 0.0, 0.03, 0.02, 0.06, 0.06, 0.05, 0.05, 0.24, 0.24, -0.01, 0.01, 0.01, 0.0, 0.0, 0.0, 0.0, 0.0, 0.1, 0.1, 0.0, 0.0, 0.2, 0.2, 0.46, 0.0, 0.0, 0.39, 0.39]}, "notes_on_the_results": {"doubts": ["It has moments in r²SCAN, unlike the bulk in these runs. r²SCAN tends to overestimate a metal's moments, so they may be too large or spurious.", "The methods differ by over half on the largest moment, which is part of their spread."]}, "run_times": ["r²SCAN relaxation of a bulk crystal, in VASP, 2 runs (2 atoms): 14 to 30 s each on 16 vCPUs (AMD EPYC, Intel Xeon).", "r²SCAN bands of a bulk crystal, in VASP (2 atoms): 259 s on 16 vCPUs (AMD EPYC).", "PBEsol relaxation of a bulk crystal, in VASP, 2 runs (2 atoms): 6 to 9 s each on 16 vCPUs (AMD EPYC, Intel Xeon).", "PBEsol bands of a bulk crystal, in VASP (2 atoms): 107 s on 16 vCPUs (AMD EPYC).", "RPBE relaxation of a bulk crystal, in VASP, 2 runs (2 atoms): 5 to 11 s each on 16 vCPUs (Intel Xeon).", "RPBE bands of a bulk crystal, in VASP (2 atoms): 81 s on 16 vCPUs (AMD EPYC).", "PBEsol bands with spin–orbit coupling of a bulk crystal, in VASP (2 atoms): 202 s on 16 vCPUs (Intel Xeon).", "PBEsol relaxation of a wire, in VASP, 2 runs (36 atoms): 595 to 985 s each on 32 vCPUs (AMD EPYC, Intel Xeon).", "r²SCAN relaxation of a wire, in VASP, 2 runs (36 atoms): 935 to 991 s each on 32 vCPUs (AMD EPYC, Intel Xeon).", "r²SCAN single point of a wire, in VASP, 3 runs (36 atoms): 650 to 1,112 s each on 32 vCPUs (AMD EPYC, Intel Xeon).", "r²SCAN bands of a wire, in VASP (36 atoms): 4,164 s on 32 vCPUs (AMD EPYC).", "r²SCAN single point of a bulk crystal, in VASP (2 atoms): 93 s on 16 vCPUs (AMD EPYC).", "PBEsol bands of a wire, in VASP (36 atoms): 2,288 s on 32 vCPUs (AMD EPYC).", "PBEsol single point of a wire, in VASP (36 atoms): 1,001 s on 32 vCPUs (Intel Xeon).", "PBEsol single point of a bulk crystal, in VASP (2 atoms): 51 s on 16 vCPUs (AMD EPYC).", "RPBE bands of a wire, in VASP (36 atoms): 2,970 s on 32 vCPUs (AMD EPYC).", "RPBE single point of a wire, in VASP (36 atoms): 600 s on 32 vCPUs (AMD EPYC).", "RPBE single point of a bulk crystal, in VASP (2 atoms): 39 s on 16 vCPUs (Intel Xeon).", "PBEsol bands with spin–orbit coupling of a wire, in VASP (36 atoms): 5,003 s on 32 vCPUs (AMD EPYC)."]}